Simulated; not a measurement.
{"formula": "WCo5Al4", "space_group": "P4/mmm", "property": "plasma frequency and Fermi velocity", "method": {"name": "r²SCAN", "program": "The DFT code and BoltzTraP2 26.3.1", "known_error": "In our tests on 28 metals, its plasma frequencies missed the measured ones by 13% in the median and were mostly too high, most of all in the magnets Fe and FeSn, at 1.7 and 2.6 times the measured."}, "notes": ["BoltzTraP2 interpolated the bands from 572 irreducible k-points. The sums over the Fermi surface are at 300 K, without spin–orbit coupling. The plasma frequency is Drude's, unscreened. All electrons are taken to have one mean free path λ, which isn't calculated. Correlations that make electrons heavier are left out.", "These are the figures of the magnetic order that is given, and can change much with that order.", "The remaining notes are on the crystal's structure and ground state.", "r²SCAN puts the magnetic metals Cr, Fe and Co too low in energy beside many of their compounds, so one that has been made can seem unstable, most of all where that element is among its competing phases.", "r²SCAN can give a metal moments that are too large, or that the real one lacks, and can choose the wrong order."], "values": {"plasma_frequency_eV": 3.76, "rms_fermi_velocity_1e5_m_per_s": 5.24, "resistivity_times_mean_free_path_1e-16_ohm_m2": 19.1, "lowest_plasma_frequency_eV": 2.65, "highest_plasma_frequency_eV": 4.21, "resistivity_times_mean_free_path_along_best_axis_1e-16_ohm_m2": 15.4, "resistivity_times_mean_free_path_along_worst_axis_1e-16_ohm_m2": 37.4}, "structure": {"cell": {"a": 2.795, "c": 15.094}, "sites": [["W", "1a", 0, 0, 0], ["Co", "1d", 0.5, 0.5, 0.5], ["Co", "2h", 0.5, 0.5, 0.113], ["Co", "2h", 0.5, 0.5, 0.3087], ["Al", "2g", 0, 0, 0.2131], ["Al", "2g", 0, 0, 0.4043]], "relaxed_in": "r²SCAN", "starting_structure": "a calculated one from the Alexandria database"}, "ground_state": {"method": "r²SCAN", "program": "dft", "energy_above_hull_meV_per_atom": 29, "magnetic_order": "antiferromagnetic"}, "notes_on_the_results": {"notes": ["The plasma frequency is 4.21 eV in the ab plane and 2.65 along c, with a root mean square of 3.76. On their own k-mesh, these sums have 0.23 states per eV and atom at the Fermi level.", "The resistivity times λ is 15.4 × 10⁻¹⁶ Ω m² in the ab plane and 37.4 along c, with a harmonic mean of 19.1."]}, "run_times": {"this_property": ["r²SCAN single point with band energies, 8 runs (20 atoms, 400 k-points, spin-polarised): from 25 s (bands at 40 k-points) to 88 s (bands at 320 k-points) on 16 vCPUs (AMD EPYC), summing to 8.2 min.", "BoltzTraP2, band interpolation and Boltzmann transport, 4 runs (20 atoms, 28 bands): from 6 s (40 irreducible k-points) to 12 s (572 irreducible k-points) on 4 vCPUs (AMD EPYC), summing to 32 s.", "Together these used 2.2 vCPU-hours."]}}